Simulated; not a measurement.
{"formula": "Cs3CaV2O8", "space_group": "C2/m", "property": "plasma frequency and Fermi velocity", "method": {"name": "r²SCAN", "program": "The DFT code and BoltzTraP2 26.3.1", "known_error": "In our tests on 28 metals, its plasma frequencies missed the measured ones by 13% in the median and were mostly too high, most of all in the magnets Fe and FeSn, at 1.7 and 2.6 times the measured."}, "notes": ["BoltzTraP2 interpolated the bands from 584 irreducible k-points. The sums over the Fermi surface are at 300 K, without spin–orbit coupling. The plasma frequency is Drude's, unscreened. All electrons are taken to have one mean free path λ, which isn't calculated. Correlations that make electrons heavier are left out.", "These are the figures of the magnetic order that is given, and can change much with that order.", "The remaining notes are on the crystal's structure and ground state.", "r²SCAN can give a metal moments that are too large, or that the real one lacks, and can choose the wrong order."], "caution": "The crystal's structure or ground state is in some doubt; see the notes after the results.", "values": {"plasma_frequency_eV": 0.59, "rms_fermi_velocity_1e5_m_per_s": 0.79, "resistivity_times_mean_free_path_1e-16_ohm_m2": 122, "lowest_plasma_frequency_eV": 0.3, "highest_plasma_frequency_eV": 0.87, "resistivity_times_mean_free_path_along_best_axis_1e-16_ohm_m2": 61.8, "resistivity_times_mean_free_path_along_worst_axis_1e-16_ohm_m2": 333, "spin_polarisation_of_current_percent": -100}, "structure": {"cell": {"a": 10.659, "b": 6.219, "c": 8.23, "beta": 92.26}, "sites": [["Cs", "2a", 0, 0, 0], ["Cs", "4i", 0.3352, 0, 0.7072], ["Ca", "2c", 0, 0, 0.5], ["V", "4i", 0.3282, 0, 0.269], ["O", "4i", 0.1801, 0, 0.3421], ["O", "4i", 0.3183, 0, 0.063], ["O", "8j", 0.0909, 0.2731, 0.6676]], "relaxed_in": "r²SCAN", "starting_structure": "a calculated one from the Alexandria database"}, "ground_state": {"method": "r²SCAN", "program": "dft", "energy_above_hull_meV_per_atom": 63, "magnetic_order": "ferromagnetic", "kind_of_order_is_decided_in_this_method": false}, "notes_on_the_results": {"notes": ["The plasma frequency is 0.87 eV at 25° from [101], 0.43 along b and 0.30 at 11° from [10−1], with a root mean square of 0.59.", "The resistivity times λ is 61.8 × 10⁻¹⁶ Ω m² at 26° from the normal to the ab plane, 187 along b and 333 at 11° from [10−1], with a harmonic mean of 122.", "The mean plasma frequency is 0.00 eV for the majority spin and 0.59 eV for the minority spin, which add in squares. In these sums the two spins have 0.00 and 0.41 states per eV and atom. With one relaxation time, the current's spin polarisation is 100%, in favour of the minority spin.", "The remaining notes are on the crystal's structure and ground state.", "The crystal's relaxation began in space group P-3m1 with 14 atoms in the primitive cell, and didn't keep that symmetry.", "The magnetic order is undecided, since the lowest states are too close to rank with confidence.", "The ground state's Fermi level lies about 0.2 eV below a gap of about 3.8 eV, with 1 hole between them for every 14 atoms. The crystal's carriers and moments are those of holes in its anions' p bands. A functional without exact exchange spreads such holes too far, and so can a hybrid on the same symmetric structure. A real crystal would probably trap them, on single anions or in bonds between two, and not be a magnetic metal."]}, "run_times": {"this_property": ["r²SCAN single point with band energies, 5 runs (14 atoms, 320 k-points, spin-polarised): from 20 s (bands at 86 k-points) to 35 s (bands at 320 k-points) on 16 vCPUs (AMD EPYC), summing to 2.1 min.", "BoltzTraP2, band interpolation and Boltzmann transport, 3 runs (14 atoms, 9 bands): from 3 s (86 irreducible k-points) to 4 s (584 irreducible k-points) on 4 vCPUs (Intel Xeon), summing to 10 s.", "Together these used 35 vCPU-minutes."]}}